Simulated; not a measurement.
{"formula": "NiRh5Ga6", "space_group": "C2/m", "property": "plasma frequency and Fermi velocity", "method": {"name": "r²SCAN", "program": "The DFT code and BoltzTraP2 26.3.1", "known_error": "In our tests on 28 metals, its plasma frequencies missed the measured ones by 13% in the median and were mostly too high, most of all in the magnets Fe and FeSn, at 1.7 and 2.6 times the measured."}, "notes": ["BoltzTraP2 interpolated the bands from 2806 irreducible k-points. The sums over the Fermi surface are at 300 K, without spin–orbit coupling. The plasma frequency is Drude's, unscreened. All electrons are taken to have one mean free path λ, which isn't calculated. Correlations that make electrons heavier are left out."], "structure": {"cell": {"a": 13.207, "b": 5.826, "c": 4.292, "beta": 104.31}, "sites": [["Ni", "2a", 0, 0, 0], ["Rh", "2b", 0, 0.5, 0], ["Rh", "4i", 0.167, 0, 0.6881], ["Rh", "4i", 0.3339, 0, 0.3365], ["Ga", "4h", 0, 0.243, 0.5], ["Ga", "8j", 0.1646, 0.2467, 0.173]], "relaxed_in": "r²SCAN", "starting_structure": "a calculated one from the Alexandria database"}, "values": {"plasma_frequency_eV": 4.67, "rms_fermi_velocity_1e5_m_per_s": 6.2, "resistivity_times_mean_free_path_1e-16_ohm_m2": 15.7, "lowest_plasma_frequency_eV": 4.1, "highest_plasma_frequency_eV": 5.41, "resistivity_times_mean_free_path_along_best_axis_1e-16_ohm_m2": 11.6, "resistivity_times_mean_free_path_along_worst_axis_1e-16_ohm_m2": 21.7}, "ground_state": {"method": "r²SCAN", "program": "dft", "energy_above_hull_meV_per_atom": 27, "magnetic_order": "none"}, "notes_on_the_results": {"notes": ["The plasma frequency is 5.41 eV at 8° from the normal to the ab plane, 4.41 along b and 4.10 at 8° from a, with a root mean square of 4.67. On their own k-mesh, these sums have 0.29 states per eV and atom at the Fermi level.", "The resistivity times λ is 11.6 × 10⁻¹⁶ Ω m² at 9° from the normal to the ab plane, 16.8 along b and 21.7 at 9° from a, with a harmonic mean of 15.7."]}, "run_times": {"this_property": ["r²SCAN single point with band energies, 9 runs (12 atoms, 324 k-points): from 16 s (bands at 138 k-points) to 36 s (bands at 935 k-points) on 16 vCPUs (AMD EPYC), summing to 3.9 min.", "BoltzTraP2, band interpolation and Boltzmann transport, 4 runs (12 atoms, 6 bands): from 6 s (138 irreducible k-points) to 43 s (2,806 irreducible k-points) on 4 vCPUs (AMD EPYC), summing to 68 s.", "Together these used 67 vCPU-minutes."]}}